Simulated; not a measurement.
{"formula": "Sc3InS6", "space_group": "R3", "property": "doping limits", "method": {"name": "r²SCAN supercells of the charged native defects, at one k-point, corrected for their size, and set against HSE06's band edges", "program": "VASP 6.6.1, with our DFT code for the band edges and the permittivity, and pydefect 0.10.1 for the correction", "known_error": "Where two crystals' limits differed by 0.75 eV or more, the one with the lower value had reached the higher measured carrier density in 26 of 26 p-type pairs, mostly against three oxides, and 36 of 47 n-type ones, and in wide gaps the limits can be too hopeful by 0.7 eV or more."}, "notes": ["The limits are from vacancies of Sc, In and S; interstitial Sc, In and S; the antisites S on Sc, S on In, Sc on S, In on S and In on Sc. Net charges are in brackets, with any spin. With its electrons paired, each is taken at its usual charges, or, if it has none, at growing charges of both signs, up to one that is too great for it, and beyond 4 only as far as its ions' full charges lead. Unpaired electrons are tried where one of those states has a level for them. A listed state needn't be the defect's stable one anywhere in the gap, and at a high charge may include carriers that the host traps beside it. The supercell has 50 atoms, and its images lie 9.5 Å apart. There, at one mean-value k-point, away from Γ, VASP relaxed 112 defect structures with PBEsol, and then, with r²SCAN, each defect's best at each charge that it held. A relaxation stops, often at its first step in the second functional, once it is predicted to gain under 4 meV more in the first or 8 meV in the second, and that gain is counted. One that runs out of steps may have up to 50 meV left. The size correction (after Kumagai and Oba) uses a static permittivity of 20 to 23 by axis.", "A limit is the Fermi level at which the first of these native defects costs nothing, and says nothing of whether a dopant dissolves or is shallow.", "The remaining notes are on the crystal's structure and ground state.", "The gap in r²SCAN is typically 20 to 30% too narrow, by our tests."], "values": {"host_band_gap_eV": 2.4, "p_type_limit_above_valence_band_eV": 0.72, "n_type_limit_below_conduction_band_eV": 0.09, "growth_for_these_limits": "the best for each doping"}, "structure": {"cell": {"a": 6.495, "c": 17.626}, "sites": [["Sc", "3a", 0, 0, 0], ["Sc", "3a", 0, 0, 0.1958], ["Sc", "3a", 0, 0, 0.5049], ["In", "3a", 0, 0, 0.7017], ["S", "9b", 0.0015, 0.69, 0.5972], ["S", "9b", 0.0107, 0.3102, 0.0975]], "relaxed_in": "r²SCAN", "starting_structure": "a calculated one from the Alexandria database"}, "ground_state": {"method": "r²SCAN", "program": "our DFT code", "energy_above_hull_meV_per_atom": 45, "magnetic_order": "none"}, "notes_on_the_results": {"notes": ["Aligned by the mean electrostatic potential, HSE06's valence-band top lies 0.33 eV below r²SCAN's, and its conduction-band bottom 0.28 eV above r²SCAN's, whose gap is 1.80 eV with the supercell's settings. The chemical potentials are bounded by the crystal's competing phases, calculated in our DFT code with r²SCAN at 0 K. Any lower form of its own formula is ignored. These energies put the crystal 45 meV per atom above its competing phases of other formulas, so it is taken as level with them, which narrows the chemical potentials' range or fixes them.", "p-type limit: 0.72 eV, counted from the valence-band top into the gap. With the Fermi level there, interstitial Sc (3+) costs nothing. This is with chemical potentials, counted from the elements at 0 K, of −5.49 eV for Sc, −1.92 eV for In and 0.00 eV for S, in equilibrium with elemental S, solid In₂S₃ from the Materials Project and solid Sc₂S₃ from the Materials Project.", "In that growth, with the Fermi level at the valence-band top, the formation energies, in the order in which the donors would pin it, are −2.16 eV for interstitial Sc (3+), −2.06 eV for interstitial In (3+), −1.35 eV for Sc on S (5+), −0.42 eV for interstitial Sc (2+, spin 1/2), −0.75 eV for In on S (5+), −0.06 eV for the S vacancy (2+), −0.11 eV for Sc on S (4+, spin 1/2), 0.11 eV for In on S (4+, spin 1/2), 0.34 eV for interstitial In (2+, spin 1/2), 0.54 eV for In on S (3+), 1.14 eV for Sc on S (3+), 1.81 eV for S on Sc (3+), 1.32 eV for S on Sc (2+, spin 1/2), 2.06 eV for In on S (2+, spin 1/2), 1.11 eV for S on Sc (+), 1.20 eV for S on In (+), 2.80 eV for Sc on S (2+, spin 1/2), 1.63 eV for interstitial In (+) and 3.64 eV for In on S (+). Where a defect costs more at a greater charge, by these energies it never takes that charge with the Fermi level in the gap. Interstitial Sc (3+) has 6 S at 2.58 Å and 1 Sc at 3.08 Å.", "n-type limit: 0.09 eV, counted from the conduction-band bottom into the gap. With the Fermi level there, the In vacancy (3−) costs nothing. The mean of this limit and that from DD-RSH-CAM's edge is too near zero to tell whether n-type doping is hindered. This is with chemical potentials, counted from the elements at 0 K, of −3.95 eV for Sc, −0.38 eV for In and −1.03 eV for S, in equilibrium with solid In₂S₃ from the Materials Project, solid Sc₂S₃ from the Materials Project and solid InS from the Materials Project.", "In that growth, with the Fermi level at the conduction-band bottom, the formation energies, in the order in which the acceptors would pin it, are −0.26 eV for the In vacancy (3−), −0.13 eV for the Sc vacancy (3−), 3.17 eV for S on Sc (5−), 1.95 eV for S on Sc (3−), 1.69 eV for interstitial S (2−), 1.79 eV for the In vacancy (2−, spin 1/2), 1.90 eV for the Sc vacancy (2−, spin 1/2), 2.13 eV for the S vacancy (2−), 3.26 eV for S on Sc (2−, spin 1/2), 3.36 eV for S on Sc (−), 3.72 eV for In on S (−) and 7.42 eV for Sc on S (−). Where a defect costs more at a greater charge, by these energies it never takes that charge with the Fermi level in the gap. Around the In vacancy (3−), its 6 nearest S (at first 2.56 to 2.73 Å away) move about 0.1 Å outwards.", "HSE06 often falls short in a gap this wide. DD-RSH-CAM, a hybrid whose exact exchange follows the crystal's screening in r²SCAN, puts the band edges 2.7 eV apart, by our DFT code and without spin–orbit coupling. With its edges in place of HSE06's, the same defects would give a p-type limit of 0.76 eV and an n-type limit of 0.39 eV. In our tests on four oxides and nitrides, published n-type limits lay within about 0.2 eV of DD-RSH-CAM's, and three p-type ones between the two hybrids'.", "S on In (3+) and S on In (2+) are left out, since each doesn't hold that charge here, and takes electrons from the valence band or from distant atoms. Sc on S (+), the S vacancy (−), interstitial S (−), S on Sc (4−), Sc on S (3−), Sc on S (2−), In on S (3−), In on S (2−), In on Sc (2−) and In on Sc (−) are left out, since each doesn't hold that charge here, and gives electrons to the conduction band or to distant atoms. Whether a defect holds a charge was tested only in PBEsol or r²SCAN, so a state that is left out might be held with the Fermi level between r²SCAN's band edge and HSE06's. The n-type limit lies beyond r²SCAN's own band edge, so such a state could pin the Fermi level sooner. A hole or an electron in a wide orbital that is made of a band's own states is taken to move with that band's edge from r²SCAN to HSE06. The formation energies above include that change, which is 0.28 eV for interstitial In (2+, spin 1/2), 0.65 eV for S on Sc (3+), 0.33 eV for S on Sc (2+, spin 1/2), 0.55 eV for the S vacancy (2−), 0.33 eV for the Sc vacancy (2−, spin 1/2), 0.33 eV for the In vacancy (2−, spin 1/2), 0.55 eV for S on Sc (5−) and 0.55 eV for Sc on S (−)."]}, "run_times": {"this_property": ["Our DFT code, r²SCAN single point (10 atoms, 50 k-points): 7 s on 4 vCPUs (Intel Xeon 6975P-C).", "Our DFT code, HSE06 single point with band energies (10 atoms, 50 k-points, bands at 2 k-points): 57 s on 16 vCPUs (AMD EPYC).", "Our DFT code, r²SCAN single point with band energies (10 atoms, 98 k-points, bands at 4 k-points): 12 s on 4 vCPUs (Intel Xeon Platinum 8259CL).", "Our DFT code, r²SCAN DFPT Γ-point phonons, permittivity and Born charges with their ground state (10 atoms, 81 k-points, further k-points of its own for the field's response): 5 s on one H100 GPU.", "pydefect, finite-size charge corrections, 143 runs: 2 to 4 s each on 4 vCPUs (AMD EPYC), summing to 6.7 min.", "Our DFT code, r²SCAN DFPT permittivity and Born charges with their ground state (10 atoms, 81 k-points, further k-points of its own for the field's response): 45 s on 4 vCPUs (Intel Xeon Platinum 8175M).", "Our DFT code, RPA@r²SCAN dielectric matrix at one q-point with its ground state (10 atoms, 4 k-points, 895 empty bands, 150 eV screening cutoff): 15 s on 16 vCPUs (AMD EPYC).", "Our DFT code, DD-RSH-CAM single point (10 atoms, 50 k-points): 46 s on 16 vCPUs (Intel Xeon).", "Our DFT code, DD-RSH-CAM's screened stand-in single point with band energies (10 atoms, 50 k-points, bands at 2 k-points): 58 s on 16 vCPUs (AMD EPYC).", "Its runs, timed or not, include those on the perfect crystal, and any on an element, but not those behind its hull of competing phases."]}}